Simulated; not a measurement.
{"formula": "HfZn2", "space_group": "Fd-3m", "property": "sound speeds, the Debye temperature, and rough estimates of the thermal conductivity", "method": {"name": "Christoffel's equation for sound, starting from the crystal as relaxed in revPBE", "program": "dft", "run_in": "revPBE", "by_quantity": ["Debye temperature, longitudinal speed of sound, transverse speed of sound: revPBE, from the elastic constants"], "in_general": "The elastic constants, from strained cells in the ground state's own method, give the speeds and the Debye temperature. Cahill's model gives the conductivity of a glass, and Slack's formula a rough one for the crystal, with no scattering calculated and the anharmonicity guessed from Poisson's ratio. In our test on 51 measured crystals, with r²SCAN's elastic constants, Slack's was typically off by a factor of 2.6, either way. The ground state's own program gives the stresses. Our own scripts fit the elastic constants to them, and apply the published formulas."}, "structure": {"origin_choice": 2, "cell": {"a": 7.404}, "sites": [["Hf", "8a", 0.125, 0.125, 0.125], ["Zn", "16d", 0.5, 0.5, 0.5]], "relaxed_in": "revPBE", "starting_structure": "a measured one from the Crystallography Open Database"}, "values": {"longitudinal_sound_speed_of_a_polycrystal_in_km/s": 4.24, "shear_sound_speed_of_a_polycrystal_in_km/s": 2.41, "Debye_mean_of_the_sound_speeds_in_km/s": 2.68, "highest_sound_speed_in_any_direction_in_km/s": 4.27, "lowest_sound_speed_in_any_direction_in_km/s": 2.36, "acoustic_impedance_of_a_polycrystal_in_MRayl": 42.9, "Debye_temperature_from_the_elastic_constants_in_K": 310, "least_lattice_thermal_conductivity_at_300_K_by_Cahill's_model_in_W/(m_K)": 0.71, "lattice_thermal_conductivity_at_300_K_by_Slack's_formula_in_W/(m_K)": null}, "notes_on_the_results": {"notes": ["Sound, from the elastic constants by the DFT code's revPBE: in a polycrystal 4.24 km/s lengthwise and 2.41 in shear, from a bulk modulus of 104 GPa, a shear modulus of 58.6 GPa and a density of 10.12 g/cm³. Its acoustic impedance is 42.9 MRayl.", "The three waves' speeds in km/s are 4.20, 2.44 and 2.44 along a. Over all directions they range from 2.36 to 4.27.", "Debye temperature: 310 K, from a mean speed of 2.68 km/s, which is over the single crystal's directions and weights the slowest waves most.", "Cahill's model gives 0.71 W/(m K) at 300 K for the conductivity that its lattice would have as a glass, which is roughly the least that it could have.", "In revPBE it is a metal, whose electrons carry and scatter heat, so Slack's estimate is left out."]}, "run_times": {"this_calculation": ["revPBE relaxation in a fixed cell for the elastic constants, 3 runs (6 atoms, 13×13×13 k-mesh, spin-polarised): from 9 s (1 step) to 44 s (3 steps) on 16 vCPUs (AMD EPYC), summing to 88 s."]}}